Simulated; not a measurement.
{"property": "core-level binding energies and their shifts (XPS)", "surface": "hydroxylated monoclinic HfO₂(-111), with 2.3 terminal OH and 2.3 bridging OH per nm²", "species": "AlMe2Cl (chlorodimethylaluminium), adsorbed whole. Its Cl is bonded to 1 Hf of the surface; its Al is bonded to 1 O of the surface.", "structure_from": "r²SCAN+rVV10 in our DFT code relaxed it, after a search with a learned potential. It's the lowest structure found in which the adsorbate stays whole, and its reactions, which may lead lower, weren't searched for. In that functional it lies at -2.45 eV from the clean slab and the free adsorbate.", "series": ["Core levels after adsorption of the methylaluminium chlorides on hydroxylated monoclinic HfO₂(-111), with 2.3 terminal OH and 2.3 bridging OH per nm², changing the number of Cl", "Core levels after adsorption of compounds of Al on hydroxylated monoclinic HfO₂(-111), with 2.3 terminal OH and 2.3 bridging OH per nm², changing the ligands", "Core levels after adsorption of AlMe2Cl on hydroxylated crystalline oxides, changing the oxide", "Core levels after adsorption of AlMe2Cl on hydroxylated HfO₂, changing its form and face", "Core levels after adsorption of AlMe2Cl on the metals, nitrides and oxides that meet in selective deposition, changing the surface", "Core levels after adsorption of AlMe2Cl on monoclinic HfO₂(-111), changing how the surface is ended"], "slab": "The slab was cut from the bulk crystal, with 3 trilayers, of which the lowest is held. Water was split on it, at places that were sought with the learned potential PET-MAD and ranked in r²SCAN+rVV10. Its back has the same ending, which is held too. Here its cell has 18 H, 78 O, 36 Hf, Al, 2 C and Cl in all, on 1.31 nm², which makes 0.76 of the added species per nm². A terminal OH can lean over to bridge two Hf at almost no change of energy, so an adsorbate can move it. On the like face of ZrO₂ every OH is bridging.", "definition": "A binding energy is the energy that takes one electron out of that atom's core shell, with the other electrons relaxed and the nuclei held, as in the main line of an X-ray photoelectron spectrum (XPS). It counts from the clean face's vacuum level, with the substrate's own lines held where they are on the clean face, as spectra are aligned in practice. A measured spectrum counts from the sample's Fermi level, and so lies several eV lower, so it's the distances between the lines here, the substrate's included, that compare with one. A shift is this line less the other, so that a positive one is a higher binding energy. Its initial-state part is the change in the depth of the shell's Kohn–Sham level without a hole, and its final-state part is the rest, which is negative where the hole is better screened. Satellites, multiplets and vibrations are left out.", "method": "Plane-wave PAW DFT in VASP 6.6.1, in r²SCAN, HSE06 and PBEsol, all on that one structure, with a cutoff of 450 eV, real-space projectors, Gaussian smearing of 0.05 eV, the Γ point, and the Coulomb kernel cut off across the vacuum. The PAW files are H, O, Hf_sv_GW, Al_GW, C and Cl_GW. Each energy is the difference of two self-consistent total energies, with and without the hole (ΔSCF). The hole is spherical and has no spin, and the rest of the core is frozen. The runs have no spin. The electron leaves the slab. Our own classical correction turns the thin slab, with a hole in every cell, into a thick solid with one hole. It treats the hole as a charge in a layered dielectric (after Komsa and Pasquarello, Phys. Rev. Lett. 110, 095505, 2013), whose permittivity is the slab's own answer to a field in r²SCAN. With a hole the bands' fillings are held, with few or no empty bands, so VASP's warnings of too few bands and of their order are expected. The energy is minimised until a step gains under 3 meV, or for at most 16 steps (twice, if those still gain over 30), in PBEsol from the ground state's orbitals, and then in each other functional from the last one's. That aims at the state which grows out of the ground state, though where the hole pulls an empty level down, electrons can drift into it. Charges are Bader's, from critic2, and count the hole's own. They're only a rough guide to a shift, since a hole makes its atom's basin swell, and the border between two atoms of one element moves easily. So a species' gain of Bader electrons overstates what the hole draws from the slab, most of all where its atom is bonded to the surface. A bond here is a distance within about 0.4 Å of the sum of two covalent radii.", "scale": "The calculation gives only differences, so each functional is made to match one measured line of each element, which no shift depends on: Al 2p3/2 at 72.7 eV from the Fermi level in aluminium (as given by Preobrajenski et al., 2021), with HSE06 made to match r²SCAN on AlCl3 gas instead; Cl 2p3/2 at 207.39 eV in HCl gas (as given by Beach, 1985); C 1s at 290.84 eV in CH4 gas (as given by Wang and Chong, 2025); Hf 4f7/2 at 14.2 eV from the Fermi level in hafnium (as given by the X-Ray Data Booklet), with HSE06 made to match r²SCAN on HfCl4 gas instead; O 1s at 539.9 eV in H2O gas (as given by Ozaki et al., 2016). ", "known_errors": "Our lab check was on OH, water and small molecules on oxides, half of them on TiO₂. r²SCAN missed 14 measured shifts between two lines of one element in one sample by 0.30 eV on average, or 11% of their mean size (HSE06 by 0.31 eV and PBEsol by 0.29 eV), and by 1.1 at most, and had the right sign in 14 of the 14 of 0.2 eV or more. It missed 4 distances between lines of unlike elements by 0.34 eV on average, or 0.16% (HSE06 by 0.26 eV and PBEsol by 0.53 eV), and by 0.5 at most. That met our own marks. It had no case like this one, with such a species on this sort of substrate, so these values' errors may be larger. A transition metal's own line in a compound is less sure: r²SCAN missed 6 measured shifts of Ti, Cr, Fe and Co between gases by 0.45 eV on average, or 18% (HSE06 by 0.30 eV). The scale of Al and Hf is set in a metallic crystal, and carries over to other materials less well. On such scales r²SCAN's binding energies of gases were off from measurements by -0.1 to +0.1 eV for Sn, -1.2 to -0.3 eV for Ti, -1.1 to -0.3 eV for Cr, +0.3 to +0.4 eV for Fe and +0.2 to +0.9 eV for Co (at most 0.3%), and no other element was tested. A distance between such a line and another element's has that error too, and shifts between like compounds should be surer. On the molecules by which we chose the PAW files, r²SCAN's shifts differed on average from those of all-electron PySCF, whose whole core relaxes, by 0.15 eV for Al (6%; 6 molecules; 0.09 eV in the final-state part alone), 0.09 eV for Cl (3%; 7 molecules; 0.03 eV in the final-state part alone), 0.05 eV for C (1%; 10 molecules; 0.03 eV in the final-state part alone), 0.04 eV for Hf (2%; 3 molecules; 0.25 eV in the final-state part alone) and 0.03 eV for O (2%; 8 molecules; 0.05 eV in the final-state part alone). In tests on a few insulators and semiconductors, a line moved by 0.03 eV on average and 0.16 at most with the holes twice as far apart, at the same coverage (21 holes, in PBEsol); by 0.03 eV on average and 0.10 at most with a thicker slab (9 holes, in PBEsol); by 0.01 eV on average and 0.08 at most with a finer k-mesh (15 holes, in PBEsol); by 0.03 eV on average and 0.13 at most with a cutoff of 600 eV and exact projectors (9 holes, in r²SCAN). Between our thin slabs of one compound, the distance of the substrate's own lines from each other varies by up to about 0.4 eV (0.7 in SrTiO₃). No shift of a surface species from a free molecule was checked against measurements, and such a one also has the error of the face's vacuum level. The lines are for this coverage, and include the field of the species in the other cells. In three PBEsol tests outside metals, a quarter of the coverage moved a line by 0.14 to 0.37 eV, or 14 to 27% of the species' change to the vacuum level. A line also depends on its structure: bonds 0.02 Å shorter moved one molecule's Hf 4f by 0.22 eV.", "substrate": {"about": "Its own lines are of a hole on one atom near the clean slab's middle, which is only 5 Å under its outermost atoms, moved by their initial-state shifts to the mean of that element's atoms there.", "binding_energy_eV": {"Hf 4f7/2": {"r²SCAN": 21.33, "HSE06": 21.31, "PBEsol": 20.97}, "O 1s": {"r²SCAN": 535.2, "HSE06": 535.2, "PBEsol": 535.35}}, "standard_deviation_of_those_atoms'_levels_in_r²SCAN_eV": {"Hf": 0.05, "O": 0.21}, "electronic_permittivity_in_the_slab's_middle_in_r²SCAN": 4.5, "change_of_the_vacuum_level_from_the_clean_face's_in_r²SCAN_eV": 0.27}, "lines": [{"line": "Al 2p3/2", "atom": "Al1", "which_is": "Al in AlMe2Cl, bonded to 2 C and Cl, and to O of the surface", "atoms_like_it_with_itself": 1, "bond_lengths_ang": {"C": [1.95, 1.98], "Cl": [2.27], "surface O": [1.82]}, "height_over_the_clean_face's_outermost_heavy_atom_ang": 1.3, "binding_energy_eV": {"r²SCAN": 78.14, "HSE06": 78.1, "PBEsol": 77.99}, "shifts": [{"from": "free AlMe2Cl's Al bonded to 2 C and Cl", "eV": {"r²SCAN": -2.31, "HSE06": -2.34, "PBEsol": -2.37}, "initial-state_part_in_r²SCAN_eV": -1.06, "final-state_part_in_r²SCAN_eV": -1.25}], "in_r²SCAN": {"bader_charge_without_and_with_the_hole_e": [2.35, 2.5], "species'_gain_of_bader_electrons_with_the_hole": 0.21, "correction_for_the_hole's_images_already_included_eV": 2.78}}, {"line": "Cl 2p3/2", "atom": "Cl2", "which_is": "Cl in AlMe2Cl, bonded to Al, and to Hf of the surface", "atoms_like_it_with_itself": 1, "bond_lengths_ang": {"Al": [2.27], "surface Hf": [2.68]}, "height_over_the_clean_face's_outermost_heavy_atom_ang": 0.9, "binding_energy_eV": {"r²SCAN": 203.76, "HSE06": 203.74, "PBEsol": 203.73}, "shifts": [{"from": "free AlMe2Cl's Cl bonded to Al", "eV": {"r²SCAN": -1.59, "HSE06": -1.59, "PBEsol": -1.63}, "initial-state_part_in_r²SCAN_eV": -0.16, "final-state_part_in_r²SCAN_eV": -1.43}], "in_r²SCAN": {"bader_charge_without_and_with_the_hole_e": [-0.79, -0.02], "species'_gain_of_bader_electrons_with_the_hole": 0.16, "correction_for_the_hole's_images_already_included_eV": 2.67}}, {"line": "C 1s", "atom": "C3", "which_is": "C in AlMe2Cl, bonded to 3 H and Al", "atoms_like_it_with_itself": 1, "bond_lengths_ang": {"H": [1.09, 1.09, 1.1], "Al": [1.95]}, "height_over_the_clean_face's_outermost_heavy_atom_ang": 3.0, "binding_energy_eV": {"r²SCAN": 288.11, "HSE06": 288.16, "PBEsol": 288.19}, "shifts": [{"from": "free AlMe2Cl's C bonded to 3 H and Al", "eV": {"r²SCAN": -1.8, "HSE06": -1.79, "PBEsol": -1.8}, "initial-state_part_in_r²SCAN_eV": -0.94, "final-state_part_in_r²SCAN_eV": -0.86}], "in_r²SCAN": {"bader_charge_without_and_with_the_hole_e": [-0.65, -1.35], "species'_gain_of_bader_electrons_with_the_hole": 0.11, "correction_for_the_hole's_images_already_included_eV": 3.04}}, {"line": "C 1s", "atom": "C4", "which_is": "C in AlMe2Cl, bonded to 3 H and Al", "atoms_like_it_with_itself": 1, "bond_lengths_ang": {"H": [1.09, 1.1, 1.1], "Al": [1.98]}, "height_over_the_clean_face's_outermost_heavy_atom_ang": 1.1, "binding_energy_eV": {"r²SCAN": 288.33, "HSE06": 288.38, "PBEsol": 288.36}, "shifts": [{"from": "free AlMe2Cl's C bonded to 3 H and Al", "eV": {"r²SCAN": -1.58, "HSE06": -1.56, "PBEsol": -1.64}, "initial-state_part_in_r²SCAN_eV": -0.23, "final-state_part_in_r²SCAN_eV": -1.35}], "in_r²SCAN": {"bader_charge_without_and_with_the_hole_e": [-0.67, -1.36], "species'_gain_of_bader_electrons_with_the_hole": 0.14, "correction_for_the_hole's_images_already_included_eV": 2.7}}, {"line": "Hf 4f7/2", "atom": "Hf5", "which_is": "surface Hf bonded to 6 O, and to Cl of the species", "atoms_like_it_with_itself": 1, "bond_lengths_ang": {"O": [2.06, 2.11, 2.14, 2.14, 2.15, 2.27], "species Cl": [2.68]}, "height_over_the_clean_face's_outermost_heavy_atom_ang": -1.8, "binding_energy_eV": {"r²SCAN": 21.45, "HSE06": 21.44, "PBEsol": 21.07}, "shifts": [{"from": "the substrate's own line", "eV": {"r²SCAN": 0.12, "HSE06": 0.14, "PBEsol": 0.1}, "initial-state_part_in_r²SCAN_eV": 0.1, "final-state_part_in_r²SCAN_eV": 0.02}], "in_r²SCAN": {"bader_charge_without_and_with_the_hole_e": [2.65, 2.78], "correction_for_the_hole's_images_already_included_eV": 2.35}}, {"line": "O 1s", "atom": "O6", "which_is": "surface O bonded to H and Hf, and to Al of the species", "atoms_like_it_with_itself": 1, "bond_lengths_ang": {"H": [0.97], "Hf": [2.15], "species Al": [1.82]}, "hydrogen_bonds": ["donated to O, 1.89 Å from the H"], "height_over_the_clean_face's_outermost_heavy_atom_ang": 0.0, "binding_energy_eV": {"r²SCAN": 536.82, "HSE06": 536.79, "PBEsol": 536.78}, "shifts": [{"from": "the substrate's own line", "eV": {"r²SCAN": 1.62, "HSE06": 1.6, "PBEsol": 1.43}, "initial-state_part_in_r²SCAN_eV": 0.38, "final-state_part_in_r²SCAN_eV": 1.24}], "in_r²SCAN": {"bader_charge_without_and_with_the_hole_e": [-1.48, null], "correction_for_the_hole's_images_already_included_eV": 2.56}}], "agreement_of_the_functionals": {"shifts_whose_sign_they_agree_on": 6, "shifts_whose_sign_they_disagree_on": 0, "their_mean_span": "0.07 eV, or 5% of the shifts' mean size"}, "clean_face's_top_atoms'_binding_energies_in_r²SCAN_eV": ["O bonded to H and Hf, 0.0 Å deep: 535.96", "Hf bonded to 7 O, 1.9 Å deep: 21.28", "Hf bonded to 7 O, 2.2 Å deep: 21.59", "O bonded to H and 2 Hf, 0.6 Å deep: 536.22", "O bonded to 3 Hf, 1.3 Å deep: 534.75", "O bonded to 3 Hf, 1.2 Å deep: 535.15", "Hf bonded to 6 O, 1.9 Å deep: 21.52", "O bonded to 4 Hf, 2.8 Å deep: 535.51", "O bonded to 3 Hf, 2.0 Å deep: 534.75", "O bonded to 3 Hf, 1.7 Å deep: 535.11", "O bonded to 3 Hf, 3.2 Å deep: 535.19"], "structure": {"about": "In Å, with z along the outward normal. The atoms with lines are numbered, and the rest of the species and the slab's nearest atoms follow.", "cell_ang": [[11.87, 0.0, 0.0], [-4.945, 11.033, 0.0], [0.0, 0.0, 25.0]], "atoms": ["Al1 0.00 0.00 0.00", "Cl2 1.51 -1.64 -0.47", "C3 -0.82 -0.54 1.69", "C4 0.86 1.77 -0.22", "Hf5 1.35 -1.80 -3.15", "O6 -1.25 -0.08 -1.32", "H -0.08 -0.63 2.49", "H -1.32 -1.51 1.61", "H -1.57 0.19 2.03", "H 0.93 2.38 0.68", "H 0.29 2.39 -0.92", "H 1.90 1.62 -0.55", "H -1.90 -0.80 -1.27", "O 1.40 -2.03 -5.19", "O 3.38 -1.23 -3.13", "O 2.46 -3.62 -3.30", "O 0.92 0.27 -2.83", "Hf -1.12 0.61 -3.35", "O 0.09 -3.44 -2.54", "O 3.60 1.39 -2.00", "O -0.73 -1.38 -3.95", "O 0.79 4.07 -2.53", "Hf 1.87 2.17 -2.98", "H 4.11 2.13 -1.57", "O -3.11 0.05 -3.24", "O -2.77 -2.34 -1.92", "O -2.21 2.43 -3.06", "O 0.07 2.25 -4.16", "Hf 4.44 -3.07 -3.27", "Hf -1.00 4.05 -3.58", "Hf -1.64 -3.36 -3.61", "Hf -0.34 -1.23 -6.06", "Hf 1.21 -5.23 -3.03", "H -3.00 -3.06 -1.32", "O 4.20 -3.71 -1.36"]}, "run_times": ["the ground state of a slab in VASP, in PBEsol and then r²SCAN and then HSE06, with its answer to a field (136 atoms): 4,088 s on 16 vCPUs (AMD EPYC).", "a core hole of a slab in VASP, in PBEsol and then r²SCAN and then HSE06, 6 runs (136 atoms): 1,851 to 3,266 s each on 16 vCPUs (AMD EPYC, Intel Xeon)."]}